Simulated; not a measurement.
{"series": "on α-cristobalite SiO₂(101) with 4.9 single silanols per nm²: first ZnL₂ binds at O–H and loses L as HL; and in this step H₂O replaces the grafted group's L with OH, releasing HL", "what_changes": "the ligand L", "about": "These values are gathered from the members' own records, and the series may have further members that aren't given here. A pair of members is compared in the methods that have both. The methods disagree on it if two put it in opposite orders, each by more than any stated margin, and it's otherwise too close to tell if one is within that margin. Signs are counted likewise. A percentage is null where the mean size is within the margin. Agreement between methods doesn't show that they're right.", "quantities": [{"quantity": "the barrier from the lowest earlier minimum on the surface to the saddle, in eV", "methods_and_checks": ["Plane-wave PAW DFT on slabs in VASP 6.6.1, with no zero-point terms. A learned potential proposed the structures, r²SCAN+rVV10 converged them, and any other method is a single point on those. This sort of step missed our check against measurements. Against 4 measured apparent activation energies, of silanes with silica's OH and of water with Al–CH₃, with zero-point terms added, r²SCAN+rVV10 was off by 0.27 eV on average (31% of their mean size), and too low in 2. On the same structures the error was 0.26 eV (30%) in HSE06-D3(BJ), 0.28 eV (33%) in rev-vdW-DF2, 0.48 eV (56%) in RPBE. Of 5 differences over 0.3 eV between those cases, r²SCAN+rVV10 had the right sign in 3, and was off by 0.45 eV (55%) on average. One reference was measured in supercritical CO₂, and one is our slope through two measured rates. No barrier of a metal precursor, or on a nitride, was checked. As a rough test of energies, one molecule's ligand exchanges in r²SCAN+rVV10 released this share of a whole cycle's measured heat, which includes the film's condensation: 72% for Al₂O₃. These checks, and any counts of repeated searches, are from calculations in our DFT code, another code. On our DFT code's structures for 81 cases, VASP's barriers and energies differed from that code's by a mean 0.016 eV in r²SCAN+rVV10 (1.4% of their mean size), by 0.009 eV or less in HSE06-D3(BJ) and RPBE (under 1%), and by 0.031 eV in rev-vdW-DF2 (3%). In the 38 quickest of 64 cases that were repeated whole, r²SCAN+rVV10's values differed by a median 0.013 eV (1%). But three of those searches ended with another path or site, and had values up to fourfold, or 1.5 eV, apart. RPBE has no dispersion term, so can put a state that dispersion binds, as it does a large adsorbed molecule, far too high. The methods' agreement is therefore also counted without it. A value “on a cluster” is a hybrid's on the slab, corrected to the named method on a cluster that is cut from it, and so isn't independent of that hybrid's."], "members": [{"member": "Cl", "r²SCAN+rVV10": 1.46, "CCSD(T) on a cluster": 1.77, "HSE06-D3(BJ)": 1.55, "rev-vdW-DF2": 1.32, "RPBE": 1.51, "ωB97M-V on a cluster": 1.72}, {"member": "Me", "r²SCAN+rVV10": 1.13, "CCSD(T) on a cluster": 1.23, "HSE06-D3(BJ)": 1.22, "rev-vdW-DF2": 1.21, "RPBE": 1.34, "ωB97M-V on a cluster": 1.29}], "agreement": {"margin": 0.03, "all methods but CCSD(T) on a cluster and RPBE and ωB97M-V on a cluster": {"on_each_member's_sign": {"agree": 2, "disagree": 0}, "on_each_pair's_order": {"agree": 1, "disagree": 0}}, "all methods": {"on_each_member's_sign": {"agree": 2, "disagree": 0}, "on_each_pair's_order": {"agree": 1, "disagree": 0}}, "HSE06-D3(BJ) against r²SCAN+rVV10": {"on_each_member's_sign": {"agree": 2, "disagree": 0}, "on_each_pair's_order": {"agree": 1, "disagree": 0}, "mean_difference": 0.09, "mean_absolute_difference_as_percent_of_the_mean_size": 6.9, "mean_absolute_difference_in_changes_between_members_as_percent_of_their_mean_size": 0.0}, "rev-vdW-DF2 against r²SCAN+rVV10": {"on_each_member's_sign": {"agree": 2, "disagree": 0}, "on_each_pair's_order": {"agree": 1, "disagree": 0}, "mean_difference": -0.03, "mean_absolute_difference_as_percent_of_the_mean_size": 8.5, "mean_absolute_difference_in_changes_between_members_as_percent_of_their_mean_size": 66.7}, "CCSD(T) on a cluster against r²SCAN+rVV10": {"on_each_member's_sign": {"agree": 2, "disagree": 0}, "on_each_pair's_order": {"agree": 1, "disagree": 0}, "mean_difference": 0.205, "mean_absolute_difference_as_percent_of_the_mean_size": 15.8, "mean_absolute_difference_in_changes_between_members_as_percent_of_their_mean_size": 63.6}, "RPBE against r²SCAN+rVV10": {"on_each_member's_sign": {"agree": 2, "disagree": 0}, "on_each_pair's_order": {"agree": 1, "disagree": 0}, "mean_difference": 0.13, "mean_absolute_difference_as_percent_of_the_mean_size": 10.0, "mean_absolute_difference_in_changes_between_members_as_percent_of_their_mean_size": 48.5}, "ωB97M-V on a cluster against r²SCAN+rVV10": {"on_each_member's_sign": {"agree": 2, "disagree": 0}, "on_each_pair's_order": {"agree": 1, "disagree": 0}, "mean_difference": 0.21, "mean_absolute_difference_as_percent_of_the_mean_size": 16.2, "mean_absolute_difference_in_changes_between_members_as_percent_of_their_mean_size": 30.3}}}, {"quantity": "the largest rise on the whole way from the reactants to the products, any desorption included, in eV", "methods_and_checks": ["Plane-wave PAW DFT on slabs in VASP 6.6.1, with no zero-point terms. A learned potential proposed the structures, r²SCAN+rVV10 converged them, and any other method is a single point on those. This sort of step missed our check against measurements. Against 4 measured apparent activation energies, of silanes with silica's OH and of water with Al–CH₃, with zero-point terms added, r²SCAN+rVV10 was off by 0.27 eV on average (31% of their mean size), and too low in 2. On the same structures the error was 0.26 eV (30%) in HSE06-D3(BJ), 0.28 eV (33%) in rev-vdW-DF2, 0.48 eV (56%) in RPBE. Of 5 differences over 0.3 eV between those cases, r²SCAN+rVV10 had the right sign in 3, and was off by 0.45 eV (55%) on average. One reference was measured in supercritical CO₂, and one is our slope through two measured rates. No barrier of a metal precursor, or on a nitride, was checked. As a rough test of energies, one molecule's ligand exchanges in r²SCAN+rVV10 released this share of a whole cycle's measured heat, which includes the film's condensation: 72% for Al₂O₃. These checks, and any counts of repeated searches, are from calculations in our DFT code, another code. On our DFT code's structures for 81 cases, VASP's barriers and energies differed from that code's by a mean 0.016 eV in r²SCAN+rVV10 (1.4% of their mean size), by 0.009 eV or less in HSE06-D3(BJ) and RPBE (under 1%), and by 0.031 eV in rev-vdW-DF2 (3%). In the 38 quickest of 64 cases that were repeated whole, r²SCAN+rVV10's values differed by a median 0.013 eV (1%). But three of those searches ended with another path or site, and had values up to fourfold, or 1.5 eV, apart. RPBE has no dispersion term, so can put a state that dispersion binds, as it does a large adsorbed molecule, far too high. The methods' agreement is therefore also counted without it. A value “on a cluster” is a hybrid's on the slab, corrected to the named method on a cluster that is cut from it, and so isn't independent of that hybrid's."], "members": [{"member": "Cl", "r²SCAN+rVV10": 1.88, "CCSD(T) on a cluster": 1.94, "HSE06-D3(BJ)": 1.92, "rev-vdW-DF2": 1.67, "RPBE": 1.51, "ωB97M-V on a cluster": 1.93}, {"member": "Me", "r²SCAN+rVV10": 1.13, "CCSD(T) on a cluster": 1.23, "HSE06-D3(BJ)": 1.22, "rev-vdW-DF2": 1.21, "RPBE": 1.34, "ωB97M-V on a cluster": 1.29}], "agreement": {"margin": 0.03, "all methods but CCSD(T) on a cluster and RPBE and ωB97M-V on a cluster": {"on_each_member's_sign": {"agree": 2, "disagree": 0}, "on_each_pair's_order": {"agree": 1, "disagree": 0}}, "all methods": {"on_each_member's_sign": {"agree": 2, "disagree": 0}, "on_each_pair's_order": {"agree": 1, "disagree": 0}}, "HSE06-D3(BJ) against r²SCAN+rVV10": {"on_each_member's_sign": {"agree": 2, "disagree": 0}, "on_each_pair's_order": {"agree": 1, "disagree": 0}, "mean_difference": 0.065, "mean_absolute_difference_as_percent_of_the_mean_size": 4.3, "mean_absolute_difference_in_changes_between_members_as_percent_of_their_mean_size": 6.7}, "rev-vdW-DF2 against r²SCAN+rVV10": {"on_each_member's_sign": {"agree": 2, "disagree": 0}, "on_each_pair's_order": {"agree": 1, "disagree": 0}, "mean_difference": -0.065, "mean_absolute_difference_as_percent_of_the_mean_size": 9.6, "mean_absolute_difference_in_changes_between_members_as_percent_of_their_mean_size": 38.7}, "CCSD(T) on a cluster against r²SCAN+rVV10": {"on_each_member's_sign": {"agree": 2, "disagree": 0}, "on_each_pair's_order": {"agree": 1, "disagree": 0}, "mean_difference": 0.08, "mean_absolute_difference_as_percent_of_the_mean_size": 5.3, "mean_absolute_difference_in_changes_between_members_as_percent_of_their_mean_size": 5.3}, "RPBE against r²SCAN+rVV10": {"on_each_member's_sign": {"agree": 2, "disagree": 0}, "on_each_pair's_order": {"agree": 1, "disagree": 0}, "mean_difference": -0.08, "mean_absolute_difference_as_percent_of_the_mean_size": 19.3, "mean_absolute_difference_in_changes_between_members_as_percent_of_their_mean_size": 77.3}, "ωB97M-V on a cluster against r²SCAN+rVV10": {"on_each_member's_sign": {"agree": 2, "disagree": 0}, "on_each_pair's_order": {"agree": 1, "disagree": 0}, "mean_difference": 0.105, "mean_absolute_difference_as_percent_of_the_mean_size": 7.0, "mean_absolute_difference_in_changes_between_members_as_percent_of_their_mean_size": 14.7}}}, {"quantity": "the saddle's energy from the gas, in eV", "methods_and_checks": ["Plane-wave PAW DFT on slabs in VASP 6.6.1, with no zero-point terms. A learned potential proposed the structures, r²SCAN+rVV10 converged them, and any other method is a single point on those. This sort of step missed our check against measurements. Against 4 measured apparent activation energies, of silanes with silica's OH and of water with Al–CH₃, with zero-point terms added, r²SCAN+rVV10 was off by 0.27 eV on average (31% of their mean size), and too low in 2. On the same structures the error was 0.26 eV (30%) in HSE06-D3(BJ), 0.28 eV (33%) in rev-vdW-DF2, 0.48 eV (56%) in RPBE. Of 5 differences over 0.3 eV between those cases, r²SCAN+rVV10 had the right sign in 3, and was off by 0.45 eV (55%) on average. One reference was measured in supercritical CO₂, and one is our slope through two measured rates. No barrier of a metal precursor, or on a nitride, was checked. As a rough test of energies, one molecule's ligand exchanges in r²SCAN+rVV10 released this share of a whole cycle's measured heat, which includes the film's condensation: 72% for Al₂O₃. These checks, and any counts of repeated searches, are from calculations in our DFT code, another code. On our DFT code's structures for 81 cases, VASP's barriers and energies differed from that code's by a mean 0.016 eV in r²SCAN+rVV10 (1.4% of their mean size), by 0.009 eV or less in HSE06-D3(BJ) and RPBE (under 1%), and by 0.031 eV in rev-vdW-DF2 (3%). In the 38 quickest of 64 cases that were repeated whole, r²SCAN+rVV10's values differed by a median 0.013 eV (1%). But three of those searches ended with another path or site, and had values up to fourfold, or 1.5 eV, apart. RPBE has no dispersion term, so can put a state that dispersion binds, as it does a large adsorbed molecule, far too high. The methods' agreement is therefore also counted without it. A value “on a cluster” is a hybrid's on the slab, corrected to the named method on a cluster that is cut from it, and so isn't independent of that hybrid's."], "members": [{"member": "Cl", "r²SCAN+rVV10": 0.4, "CCSD(T) on a cluster": 0.71, "HSE06-D3(BJ)": 0.57, "rev-vdW-DF2": 0.41, "RPBE": 0.94, "ωB97M-V on a cluster": 0.71}, {"member": "Me", "r²SCAN+rVV10": 0.29, "CCSD(T) on a cluster": 0.45, "HSE06-D3(BJ)": 0.43, "rev-vdW-DF2": 0.47, "RPBE": 0.99, "ωB97M-V on a cluster": 0.51}], "agreement": {"margin": 0.03, "all methods but CCSD(T) on a cluster and RPBE and ωB97M-V on a cluster": {"on_each_member's_sign": {"agree": 2, "disagree": 0}, "on_each_pair's_order": {"agree": 0, "disagree": 1}}, "all methods": {"on_each_member's_sign": {"agree": 2, "disagree": 0}, "on_each_pair's_order": {"agree": 0, "disagree": 1}}, "HSE06-D3(BJ) against r²SCAN+rVV10": {"on_each_member's_sign": {"agree": 2, "disagree": 0}, "on_each_pair's_order": {"agree": 1, "disagree": 0}, "mean_difference": 0.155, "mean_absolute_difference_as_percent_of_the_mean_size": 44.9, "mean_absolute_difference_in_changes_between_members_as_percent_of_their_mean_size": 27.3}, "rev-vdW-DF2 against r²SCAN+rVV10": {"on_each_member's_sign": {"agree": 2, "disagree": 0}, "on_each_pair's_order": {"agree": 0, "disagree": 1}, "mean_difference": 0.095, "mean_absolute_difference_as_percent_of_the_mean_size": 27.5, "mean_absolute_difference_in_changes_between_members_as_percent_of_their_mean_size": 154.5}, "CCSD(T) on a cluster against r²SCAN+rVV10": {"on_each_member's_sign": {"agree": 2, "disagree": 0}, "on_each_pair's_order": {"agree": 1, "disagree": 0}, "mean_difference": 0.235, "mean_absolute_difference_as_percent_of_the_mean_size": 68.1, "mean_absolute_difference_in_changes_between_members_as_percent_of_their_mean_size": 136.4}, "RPBE against r²SCAN+rVV10": {"on_each_member's_sign": {"agree": 2, "disagree": 0}, "on_each_pair's_order": {"agree": 0, "disagree": 1}, "mean_difference": 0.62, "mean_absolute_difference_as_percent_of_the_mean_size": 179.7, "mean_absolute_difference_in_changes_between_members_as_percent_of_their_mean_size": 145.5}, "ωB97M-V on a cluster against r²SCAN+rVV10": {"on_each_member's_sign": {"agree": 2, "disagree": 0}, "on_each_pair's_order": {"agree": 1, "disagree": 0}, "mean_difference": 0.265, "mean_absolute_difference_as_percent_of_the_mean_size": 76.8, "mean_absolute_difference_in_changes_between_members_as_percent_of_their_mean_size": 81.8}}}, {"quantity": "the adsorption energy, in eV", "methods_and_checks": ["Plane-wave PAW DFT on slabs in VASP 6.6.1, with no zero-point terms. A learned potential proposed the structures, r²SCAN+rVV10 converged them, and any other method is a single point on those. This sort of step missed our check against measurements. Against 4 measured apparent activation energies, of silanes with silica's OH and of water with Al–CH₃, with zero-point terms added, r²SCAN+rVV10 was off by 0.27 eV on average (31% of their mean size), and too low in 2. On the same structures the error was 0.26 eV (30%) in HSE06-D3(BJ), 0.28 eV (33%) in rev-vdW-DF2, 0.48 eV (56%) in RPBE. Of 5 differences over 0.3 eV between those cases, r²SCAN+rVV10 had the right sign in 3, and was off by 0.45 eV (55%) on average. One reference was measured in supercritical CO₂, and one is our slope through two measured rates. No barrier of a metal precursor, or on a nitride, was checked. As a rough test of energies, one molecule's ligand exchanges in r²SCAN+rVV10 released this share of a whole cycle's measured heat, which includes the film's condensation: 72% for Al₂O₃. These checks, and any counts of repeated searches, are from calculations in our DFT code, another code. On our DFT code's structures for 81 cases, VASP's barriers and energies differed from that code's by a mean 0.016 eV in r²SCAN+rVV10 (1.4% of their mean size), by 0.009 eV or less in HSE06-D3(BJ) and RPBE (under 1%), and by 0.031 eV in rev-vdW-DF2 (3%). In the 38 quickest of 64 cases that were repeated whole, r²SCAN+rVV10's values differed by a median 0.013 eV (1%). But three of those searches ended with another path or site, and had values up to fourfold, or 1.5 eV, apart. RPBE has no dispersion term, so can put a state that dispersion binds, as it does a large adsorbed molecule, far too high. The methods' agreement is therefore also counted without it. A value “on a cluster” is a hybrid's on the slab, corrected to the named method on a cluster that is cut from it, and so isn't independent of that hybrid's."], "members": [{"member": "Cl", "r²SCAN+rVV10": -1.06, "CCSD(T) on a cluster": -1.06, "HSE06-D3(BJ)": -0.98, "rev-vdW-DF2": -0.92, "RPBE": -0.57, "ωB97M-V on a cluster": -1.01}, {"member": "Me", "r²SCAN+rVV10": -0.84, "CCSD(T) on a cluster": -0.79, "HSE06-D3(BJ)": -0.78, "rev-vdW-DF2": -0.75, "RPBE": -0.35, "ωB97M-V on a cluster": -0.78}], "agreement": {"margin": 0.03, "all methods but CCSD(T) on a cluster and RPBE and ωB97M-V on a cluster": {"on_each_member's_sign": {"agree": 2, "disagree": 0}, "on_each_pair's_order": {"agree": 1, "disagree": 0}}, "all methods": {"on_each_member's_sign": {"agree": 2, "disagree": 0}, "on_each_pair's_order": {"agree": 1, "disagree": 0}}, "HSE06-D3(BJ) against r²SCAN+rVV10": {"on_each_member's_sign": {"agree": 2, "disagree": 0}, "on_each_pair's_order": {"agree": 1, "disagree": 0}, "mean_difference": 0.07, "mean_absolute_difference_as_percent_of_the_mean_size": 7.4, "mean_absolute_difference_in_changes_between_members_as_percent_of_their_mean_size": 9.1}, "rev-vdW-DF2 against r²SCAN+rVV10": {"on_each_member's_sign": {"agree": 2, "disagree": 0}, "on_each_pair's_order": {"agree": 1, "disagree": 0}, "mean_difference": 0.115, "mean_absolute_difference_as_percent_of_the_mean_size": 12.1, "mean_absolute_difference_in_changes_between_members_as_percent_of_their_mean_size": 22.7}, "CCSD(T) on a cluster against r²SCAN+rVV10": {"on_each_member's_sign": {"agree": 2, "disagree": 0}, "on_each_pair's_order": {"agree": 1, "disagree": 0}, "mean_difference": 0.025, "mean_absolute_difference_as_percent_of_the_mean_size": 2.6, "mean_absolute_difference_in_changes_between_members_as_percent_of_their_mean_size": 22.7}, "RPBE against r²SCAN+rVV10": {"on_each_member's_sign": {"agree": 2, "disagree": 0}, "on_each_pair's_order": {"agree": 1, "disagree": 0}, "mean_difference": 0.49, "mean_absolute_difference_as_percent_of_the_mean_size": 51.6, "mean_absolute_difference_in_changes_between_members_as_percent_of_their_mean_size": 0.0}, "ωB97M-V on a cluster against r²SCAN+rVV10": {"on_each_member's_sign": {"agree": 2, "disagree": 0}, "on_each_pair's_order": {"agree": 1, "disagree": 0}, "mean_difference": 0.055, "mean_absolute_difference_as_percent_of_the_mean_size": 5.8, "mean_absolute_difference_in_changes_between_members_as_percent_of_their_mean_size": 4.5}}}, {"quantity": "the reaction energy, in eV", "methods_and_checks": ["Plane-wave PAW DFT on slabs in VASP 6.6.1, with no zero-point terms. A learned potential proposed the structures, r²SCAN+rVV10 converged them, and any other method is a single point on those. This sort of step missed our check against measurements. Against 4 measured apparent activation energies, of silanes with silica's OH and of water with Al–CH₃, with zero-point terms added, r²SCAN+rVV10 was off by 0.27 eV on average (31% of their mean size), and too low in 2. On the same structures the error was 0.26 eV (30%) in HSE06-D3(BJ), 0.28 eV (33%) in rev-vdW-DF2, 0.48 eV (56%) in RPBE. Of 5 differences over 0.3 eV between those cases, r²SCAN+rVV10 had the right sign in 3, and was off by 0.45 eV (55%) on average. One reference was measured in supercritical CO₂, and one is our slope through two measured rates. No barrier of a metal precursor, or on a nitride, was checked. As a rough test of energies, one molecule's ligand exchanges in r²SCAN+rVV10 released this share of a whole cycle's measured heat, which includes the film's condensation: 72% for Al₂O₃. These checks, and any counts of repeated searches, are from calculations in our DFT code, another code. On our DFT code's structures for 81 cases, VASP's barriers and energies differed from that code's by a mean 0.016 eV in r²SCAN+rVV10 (1.4% of their mean size), by 0.009 eV or less in HSE06-D3(BJ) and RPBE (under 1%), and by 0.031 eV in rev-vdW-DF2 (3%). In the 38 quickest of 64 cases that were repeated whole, r²SCAN+rVV10's values differed by a median 0.013 eV (1%). But three of those searches ended with another path or site, and had values up to fourfold, or 1.5 eV, apart. RPBE has no dispersion term, so can put a state that dispersion binds, as it does a large adsorbed molecule, far too high. The methods' agreement is therefore also counted without it. A value “on a cluster” is a hybrid's on the slab, corrected to the named method on a cluster that is cut from it, and so isn't independent of that hybrid's."], "members": [{"member": "Cl", "r²SCAN+rVV10": 0.7, "HSE06-D3(BJ)": 0.8, "rev-vdW-DF2": 0.64, "RPBE": 0.72}, {"member": "Me", "r²SCAN+rVV10": -0.93, "HSE06-D3(BJ)": -0.83, "rev-vdW-DF2": -0.79, "RPBE": -0.63}], "agreement": {"margin": 0.03, "all methods but RPBE": {"on_each_member's_sign": {"agree": 2, "disagree": 0}, "on_each_pair's_order": {"agree": 1, "disagree": 0}}, "all methods": {"on_each_member's_sign": {"agree": 2, "disagree": 0}, "on_each_pair's_order": {"agree": 1, "disagree": 0}}, "HSE06-D3(BJ) against r²SCAN+rVV10": {"on_each_member's_sign": {"agree": 2, "disagree": 0}, "on_each_pair's_order": {"agree": 1, "disagree": 0}, "mean_difference": 0.1, "mean_absolute_difference_as_percent_of_the_mean_size": 12.3, "mean_absolute_difference_in_changes_between_members_as_percent_of_their_mean_size": 0.0}, "rev-vdW-DF2 against r²SCAN+rVV10": {"on_each_member's_sign": {"agree": 2, "disagree": 0}, "on_each_pair's_order": {"agree": 1, "disagree": 0}, "mean_difference": 0.04, "mean_absolute_difference_as_percent_of_the_mean_size": 12.3, "mean_absolute_difference_in_changes_between_members_as_percent_of_their_mean_size": 12.3}, "RPBE against r²SCAN+rVV10": {"on_each_member's_sign": {"agree": 2, "disagree": 0}, "on_each_pair's_order": {"agree": 1, "disagree": 0}, "mean_difference": 0.16, "mean_absolute_difference_as_percent_of_the_mean_size": 19.6, "mean_absolute_difference_in_changes_between_members_as_percent_of_their_mean_size": 17.2}}}]}